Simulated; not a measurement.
{"step": "the O vacancy + H₂ → 2 H on its cations", "site": "a vacancy of O", "place": "2.2 Å into the amorphous InGaZnO₄ from interface 2, amorphous InGaZnO₄ over amorphous SiO₂", "stack": "amorphous SiO₂ on amorphous InGaZnO₄", "series": ["the reactions of one O vacancy (at O134, a vacancy of O) in a stack of amorphous SiO₂ on amorphous InGaZnO₄, by the reagent", "the step the O vacancy + H₂ → 2 H on its cations, at the O vacancy of amorphous InGaZnO₄ in a stack of amorphous SiO₂ on amorphous InGaZnO₄, by its depth at interface 2, amorphous InGaZnO₄ over amorphous SiO₂"], "model": "The clean cell has 245 atoms and is 11.0 × 11.0 Å in the plane. It repeats 14 Å of amorphous InGaZnO₄ and 12 Å of amorphous SiO₂, with no vacuum. The periodic stack has 14 Å of amorphous InGaZnO₄ and 12 Å of amorphous SiO₂, with two abrupt interfaces and no hydrogen. Both glasses were melted and quenched together, with walls to keep their cations from mixing, on the learned potential NEP89, and then annealed on the learned potential PET-MAD, while a restraint kept the layers from polarising along the normal. This one was chosen from 8 that r²SCAN relaxed, by their energies, gaps, built-in fields and odd coordinations. r²SCAN aged it by keeping whichever of 644 local disturbances lowered it, and relaxed its atoms and its period at a fixed area. The disorder of so small a cell leaves a built-in field of about 0.6 V/nm in the amorphous SiO₂, in r²SCAN. It is one model of many possible local structures.", "method": "Plane-wave PAW DFT in our DFT code, with waves that fade out about a cutoff of 510 eV and end at 561, the one k-point (¼, ¼, ¼) and 0.01 eV of Gaussian smearing. A model of springs sketched routes for this step, with its possible partners and the sides from which they meet. A learned potential followed those, and proposed 2 routes. The meta-GGA r²SCAN took a single point at each one's top, and relaxed the ends of each, with all atoms free in a fixed lattice. It ran a climbing-image nudged elastic band of five inner images on 1 of them. The screened hybrid HSE06 then relaxed that route's ends and band again. The values in the double range-separated hybrid HISS are single points on HSE06's structures. The values in r²SCAN+rVV10 and the GGA RPBE are single points on r²SCAN's structures. The periodic images of each stage's fitted dipole are removed by this study's own model of layered dielectrics. Every functional's start, top and end were solved with a search for lower electronic states. This is one step at one site of one model, and another mechanism can be lower. The energies have no vibrations, tunnelling or temperature.", "known_errors": "Against 10 measured activation energies of H₂'s reaction with dangling bonds and of the H's loss, with zero-point terms, HSE06 was 0.35 eV off on average (16% of their size). That missed our marks, but beat predicting no change between like cases. The others' mean misses were: HISS 0.36 eV (17%), r²SCAN 0.39 eV (18%). At the Si and Ge of a channel, its barriers counted from H₂ in the gas were on average 0.33 eV too low (21%), and its energies to free an H atom 0.48 eV too high (18%). Some of the measured barriers count from H₂ dissolved in the oxide, which could move that first error by 0.1 eV (6%) either way. Those are all in Si, SiGe, SiC or SiO₂, and no other material's, passivant's or step's energy was checked. In 162 cases drawn at random, a wider search from another seed found a top over 0.1 eV lower in r²SCAN for 11, by up to 1.05 eV (65% of its barrier). In 124 cases, VASP's r²SCAN barrier on the same structures differed by 0.01 eV on average (0.9%). A site alone was relaxed once from the clean stack's structure, with no search for lower forms. ", "notes": ["In r²SCAN the program warned that an end may lie above its minimum, which would make the barrier from it too low.", "In r²SCAN another route's end, with the products placed otherwise, lies 0.20 eV under this one's, so the barrier from there is that much higher."], "conventions": "The reaction energy is the end's less the start's. Each is this route's own local minimum, with the reactants or the products side by side, and their lowest form can lie well under it. Atoms keep their numbers in the clean stack, but for added ones and the site's own H, which follow those, and z runs across the layers. Each near atom is given in one periodic image, so a bond may cross the cell's edge. An IAO charge is an atom's charge in our DFT code's intrinsic atomic orbitals.", "bonds_in_HSE06": {"broken": ["Ga15–Zn43", "Ga15–Zn44", "Zn43–Zn44", "H246–H247"], "formed": ["Ga15–H247", "Zn43–H247", "Zn44–O89", "Zn44–H246"]}, "barrier_eV": {"HSE06": 0.91, "HISS": 0.92, "r²SCAN": 0.86, "r²SCAN+rVV10": 0.88, "RPBE": 1.05}, "reverse_barrier_eV": {"HSE06": 1.27, "HISS": 1.43, "r²SCAN": 1.18, "r²SCAN+rVV10": 1.17, "RPBE": 1.07}, "reaction_energy_eV": {"HSE06": -0.36, "HISS": -0.51, "r²SCAN": -0.32, "r²SCAN+rVV10": -0.29, "RPBE": -0.02}, "eV over the neutral site alone and H₂ in the gas": {"start": {"HSE06": 0.7, "HISS": 0.65, "r²SCAN": 0.61, "r²SCAN+rVV10": 0.49, "RPBE": 1.01}, "top": {"HSE06": 1.6, "HISS": 1.58, "r²SCAN": 1.47, "r²SCAN+rVV10": 1.37, "RPBE": 2.06}, "end": {"HSE06": 0.33, "HISS": 0.14, "r²SCAN": 0.29, "r²SCAN+rVV10": 0.2, "RPBE": 1.0}}, "agreement_of_the_functionals": {"spread_of_the_barrier": "0.19 eV, or 21% of HSE06's barrier", "all_give_the_reaction_energy_one_sign": true}, "paths": {"HSE06": {"distance_along_it_angstrom": [0.0, 0.92, 1.82, 2.82, 3.69, 4.73, 5.62], "uncorrected_energy_eV": [0.0, 0.11, 0.27, 0.44, 0.91, -0.13, -0.36], "lengths_angstrom": {"Ga15–Zn43": [2.75, 2.62, 2.47, 2.43, 2.57, 3.05, 3.26], "Ga15–Zn44": [2.75, 2.87, 3.2, 3.5, 3.5, 3.4, 3.25], "Ga15–H246": [3.47, 3.23, 3.11, 2.91, 2.58, 2.5, 2.06], "Ga15–H247": [3.41, 2.97, 2.66, 2.3, 1.85, 1.64, 1.63], "Zn43–Zn44": [2.61, 2.72, 3.19, 3.55, 3.49, 3.42, 3.48], "Zn43–H247": [2.97, 2.74, 2.59, 2.4, 1.9, 1.67, 1.79], "Zn44–O89": [2.7, 2.54, 2.17, 2.1, 2.14, 2.21, 2.2], "Zn44–H246": [2.78, 2.6, 2.34, 1.94, 1.63, 1.57, 1.57], "H246–H247": [0.75, 0.75, 0.76, 0.77, 1.05, 2.01, 2.24]}}, "r²SCAN": {"distance_along_it_angstrom": [0.0, 1.27, 2.4, 3.64, 5.01, 6.1, 6.64], "uncorrected_energy_eV": [0.0, 0.2, 0.36, 0.86, -0.26, -0.3, -0.32], "lengths_angstrom": {"Ga15–Zn43": [2.69, 2.5, 2.41, 2.54, 3.21, 3.1, 3.2], "Ga15–Zn44": [2.75, 3.03, 3.4, 3.51, 3.35, 3.28, 3.2], "Ga15–H246": [3.46, 3.16, 3.07, 2.57, 2.36, 2.05, 1.95], "Ga15–H247": [3.42, 2.85, 2.44, 1.84, 1.63, 1.61, 1.64], "Zn43–Zn44": [2.57, 2.9, 3.39, 3.47, 3.36, 3.29, 3.45], "Zn43–H247": [2.9, 2.6, 2.44, 1.85, 1.73, 1.81, 1.76], "Zn44–O89": [2.64, 2.29, 2.11, 2.13, 2.2, 2.19, 2.18], "Zn44–H246": [2.79, 2.52, 2.08, 1.61, 1.56, 1.56, 1.56], "H246–H247": [0.75, 0.75, 0.76, 1.06, 2.19, 2.21, 2.25]}}}, "hydrogen's_vibrations_in_r²SCAN": {"moving_atoms_with_all_others_held": ["H246", "H247"], "harmonic_modes_per_cm": {"start": [389, 423, 607, 661, 701, 4211], "top": ["522i", 515, 806, 1130, 1225, 1579], "end": [479, 690, 741, 936, 1679, 1841], "H₂ in the gas": [4437]}, "zero_point_energy_to_add_eV": {"barrier": {"H": -0.108, "D": -0.076}, "top_over_H₂_in_the_gas": {"H": 0.05, "D": 0.04}, "reverse_barrier": {"H": -0.069, "D": -0.049}, "reaction_energy": {"H": -0.039, "D": -0.027}}}, "rates": {"about": "Estimates as (kT/h) exp(−barrier/kT), with any zero-point term above, and with no entropy or tunnelling. They are for atoms that already lie as at that end, so the supply of a reactant isn't in them. A barrier under 0.15 eV has none, nor has a path with no top between its ends, or an end that is held or that lies over a dip. The isotope ratio is from the harmonic partition functions of the modes above. An error of 0.1 eV is a factor of 18 at 125 °C, and of 6 at 400 °C.", "forward at 125 °C": {"log10_per_second": {"HSE06": 2.8, "HISS": 2.6, "r²SCAN": 3.4, "r²SCAN+rVV10": 3.1, "RPBE": 1.0}, "spread_in_decades": 2.4, "rate_over_that_with_D_for_every_moving_H": 3.6}, "forward at 400 °C": {"log10_per_second": {"HSE06": 7.1, "HISS": 7.1, "r²SCAN": 7.5, "r²SCAN+rVV10": 7.4, "RPBE": 6.1}, "spread_in_decades": 1.4, "rate_over_that_with_D_for_every_moving_H": 2.5}, "reverse at 125 °C": {"log10_per_second": {"HSE06": -2.3, "HISS": -4.3, "r²SCAN": -1.1, "r²SCAN+rVV10": -1.0, "RPBE": 0.2}, "spread_in_decades": 4.5, "rate_over_that_with_D_for_every_moving_H": 2.0}, "reverse at 400 °C": {"log10_per_second": {"HSE06": 4.2, "HISS": 3.0, "r²SCAN": 4.8, "r²SCAN+rVV10": 4.9, "RPBE": 5.7}, "spread_in_decades": 2.7, "rate_over_that_with_D_for_every_moving_H": 1.7}}, "electrons_in_HSE06": {"gap of amorphous InGaZnO₄, eV": 2.62, "start": {"iao_charges": {"H246": 0.04, "H247": -0.01, "Ga15": 0.38, "Zn44": 1.31, "Zn43": 1.36}, "localised orbitals over the valence edge of amorphous InGaZnO₄": [{"eV": 0.53, "spin": "both", "filling": 1.0, "largest_shares": {"Ga15": 0.17, "Zn43": 0.14, "Zn44": 0.14, "O218": 0.09}}, {"eV": 4.69, "spin": "both", "filling": 0.0, "largest_shares": {"Zn44": 0.11, "Ga15": 0.07, "Zn43": 0.05, "In40": 0.04}}]}, "top": {"iao_charges": {"H246": -0.28, "H247": -0.06, "Ga15": 0.51, "Zn44": 1.47, "Zn43": 1.4}, "localised orbitals over the valence edge of amorphous InGaZnO₄": [{"eV": 1.2, "spin": "both", "filling": 1.0, "largest_shares": {"H246": 0.19, "Zn43": 0.13, "Ga15": 0.12, "H247": 0.12}}]}, "end": {"iao_charges": {"H246": -0.39, "H247": -0.32, "Ga15": 0.82, "Zn44": 1.44, "Zn43": 1.52}, "localised orbitals over the valence edge of amorphous InGaZnO₄": [{"eV": 0.23, "spin": "both", "filling": 1.0, "largest_shares": {"H246": 0.23, "H247": 0.12, "Zn44": 0.08, "O227": 0.07}}, {"eV": 5.29, "spin": "both", "filling": 0.0, "largest_shares": {"Zn43": 0.08, "Zn44": 0.04, "Ga15": 0.04, "H247": 0.04}}]}}, "ends_in_HSE06": {"start": [{"atom": "H246", "bonds_angstrom": {"H247": 0.751}}, {"atom": "H247", "bonds_angstrom": {"H246": 0.751}}, {"atom": "Ga15", "bonds_angstrom": {"O218": 1.847, "O227": 1.925, "O95": 1.942, "Zn44": 2.747, "Zn43": 2.751}}, {"atom": "Zn44", "bonds_angstrom": {"O133": 1.926, "O232": 1.939, "Zn43": 2.609, "Ga15": 2.747}, "bond_angles_degrees": [61.7, 97.3, 106.0, 114.6, 115.9, 145.2]}, {"atom": "Zn43", "bonds_angstrom": {"O211": 1.863, "O138": 1.903, "O87": 2.238, "Zn44": 2.609, "Ga15": 2.751}}], "end": [{"atom": "H246", "bonds_angstrom": {"Zn44": 1.569}}, {"atom": "H247", "bonds_angstrom": {"Ga15": 1.634, "Zn43": 1.79}, "bond_angles_degrees": [144.8]}, {"atom": "Ga15", "bonds_angstrom": {"H247": 1.634, "O218": 1.824, "O95": 1.929, "O227": 1.93}, "bond_angles_degrees": [93.3, 101.5, 103.3, 103.5, 111.7, 141.9]}, {"atom": "Zn44", "bonds_angstrom": {"H246": 1.569, "O232": 1.921, "O133": 1.926, "O89": 2.197}, "bond_angles_degrees": [85.5, 93.9, 100.9, 110.8, 123.2, 125.0]}, {"atom": "Zn43", "bonds_angstrom": {"H247": 1.79, "O211": 1.825, "O138": 1.883, "O87": 2.128}, "bond_angles_degrees": [89.7, 99.5, 109.1, 110.9, 120.8, 125.9]}]}, "near_atoms_in_HSE06_angstrom": {"start": {"H247": [-1.58, 1.22, -0.53], "H246": [-1.63, 1.62, 0.11], "Ga15": [1.45, 0.1, 0.56], "Zn43": [-0.02, -1.15, -1.41], "Zn44": [-1.05, -0.95, 0.98], "O227": [1.17, 1.05, 2.22], "O75": [0.44, 2.63, -1.26], "O218": [2.39, -1.4, 1.08], "O138": [0.21, -0.2, -3.04], "O232": [-0.49, -2.54, 1.94], "O228": [-2.21, 1.19, -2.6], "O87": [-2.2, -1.45, -1.79], "O133": [-2.94, -0.58, 1.0], "O211": [0.72, -2.82, -1.74], "In40": [-0.72, 1.5, 3.22], "O95": [2.88, 1.27, -0.03], "In21": [-0.32, 1.93, -3.0], "O88": [-2.14, 2.21, 1.85], "Zn42": [2.37, 2.41, -1.62], "O89": [-1.82, -0.25, 3.48], "Si155": [-3.04, -0.22, -2.54], "Zn55": [2.68, 2.41, 1.68], "Ga3": [-3.54, 1.07, 1.58], "O71": [1.88, 1.6, -3.41], "In23": [-0.45, 4.23, -0.4], "Si154": [1.57, 0.07, -3.91], "In39": [-3.66, 2.36, -1.39], "O90": [-4.28, 0.32, -1.65], "Si156": [0.29, -4.29, -2.12], "In27": [-1.17, -2.16, 4.11], "O92": [-2.41, 4.03, -1.15], "In35": [-3.97, -2.19, 1.81], "O117": [-4.74, 1.98, 0.42]}, "top, those over 0.1 Å from the start": {"H247": [0.0, 0.0, 0.0], "H246": [-0.77, 0.35, 0.61], "Ga15": [1.79, 0.17, 0.42], "Zn43": [0.56, -1.05, -1.49], "Zn44": [-1.38, -0.94, 1.41], "O227": [1.31, 1.05, 2.09], "O138": [0.16, -0.24, -3.19], "O228": [-2.14, 1.16, -2.17], "O87": [-2.41, -1.47, -1.74], "O133": [-3.2, -0.59, 0.99], "In40": [-0.62, 1.49, 3.01], "O95": [3.15, 1.39, -0.09], "O88": [-2.11, 2.21, 1.71], "Si155": [-3.08, -0.17, -2.43], "Zn55": [2.76, 2.47, 1.64], "Si154": [1.54, 0.09, -4.01], "In39": [-3.64, 2.44, -1.29], "O90": [-4.4, 0.44, -1.69], "In35": [-4.07, -2.25, 1.83]}, "end, those over 0.1 Å from the start": {"H247": [0.86, -0.08, -0.9], "H246": [-0.39, 0.26, 0.92], "Ga15": [1.63, 0.2, 0.51], "Zn43": [-0.09, -1.27, -1.84], "Zn44": [-1.29, -0.94, 1.41], "O227": [1.4, 1.1, 2.2], "O218": [2.24, -1.45, 0.99], "O138": [0.07, -0.19, -3.37], "O232": [-0.56, -2.61, 2.02], "O228": [-2.1, 1.15, -2.18], "O133": [-3.14, -0.62, 1.0], "In40": [-0.6, 1.45, 2.99], "O95": [3.06, 1.36, -0.04], "O88": [-2.11, 2.2, 1.7], "Si155": [-3.01, -0.19, -2.44], "Zn55": [2.78, 2.48, 1.67], "Si154": [1.54, 0.11, -4.04], "In35": [-4.06, -2.26, 1.83]}}, "run_times": ["r²SCAN relaxation in our DFT code (245 atoms): 102 s on 16 vCPUs (AMD EPYC).", "r²SCAN single point with a search for lower states in our DFT code, 5 runs (244 to 246 atoms): 126 to 218 s each on 16 vCPUs (AMD EPYC, Intel Xeon).", "sketches of the reaction's routes from a model of springs: 5 s on 2 vCPUs (AMD EPYC).", "searches for saddles and their ends with a learned potential, and not DFT (246 atoms): 25 s on one shared H100.", "r²SCAN single point in our DFT code, 2 runs (246 atoms): 42 to 119 s each on 16 vCPUs (AMD EPYC, Intel Xeon).", "r²SCAN relaxation of a reaction's end in our DFT code, 5 runs (244 to 246 atoms): 112 to 299 s each on 16 vCPUs (AMD EPYC, Intel Xeon).", "r²SCAN elastic band in our DFT code (246 atoms): 1,147 s on 16 vCPUs (AMD EPYC).", "HSE06 relaxation in our DFT code (245 atoms): 22 s on one H200.", "HSE06 single point with a search for lower states in our DFT code, 5 runs (244 to 246 atoms): 33 to 44 s each on one H200.", "HSE06 relaxation of a reaction's end in our DFT code, 3 runs (244 to 246 atoms): 20 to 26 s each on one H200.", "HSE06 elastic band in our DFT code (246 atoms): 137 s on one H200.", "HISS single point with a search for lower states in our DFT code, 5 runs (244 to 246 atoms): 52 to 82 s each on one H200.", "RPBE single point with a search for lower states in our DFT code, 5 runs (244 to 246 atoms): 87 to 296 s each on 16 vCPUs (AMD EPYC, Intel Xeon).", "r²SCAN+rVV10 single point with a search for lower states in our DFT code, 5 runs (244 to 246 atoms): 108 to 308 s each on 16 vCPUs (AMD EPYC, Intel Xeon).", "r²SCAN displacements of hydrogen in our DFT code, 3 runs (246 atoms): 319 to 623 s each on 16 vCPUs (AMD EPYC, Intel Xeon)."]}